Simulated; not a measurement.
{"formula": "NaI·H2O", "space_group": "Pmma", "property": "refractive index and optical absorption", "method": {"name": "r²SCAN+rVV10 by independent particles, moved to HSE06's gap, without excitons, local fields, phonons or spin–orbit coupling", "program": "dft", "known_error": "In our tests on 54 crystals with direct gaps over 1.2 eV, it missed the refractive index measured below the gap by 3% on average, while Abbe numbers were about a quarter too high, and absorption near the edge was often only half the measured."}, "notes": ["Local fields would lower the index and the absorption most for light polarised perpendicular to its layers. In our tests on four layered semiconductors, that index less the one within the layers was 0.2 to 0.6 too high, so a large birefringence may be half the real one, and a small one many times too small or of the wrong sign. If p, d or f levels of I form a band edge, spin–orbit coupling mixes them, which can shrink the spread between polarisations.", "The remaining notes are on the crystal's structure and ground state.", "The gap in r²SCAN+rVV10 is typically 20 to 30% too narrow, by our tests.", "With spin–orbit coupling a gap in r²SCAN+rVV10 is usually too narrow, so it needn't be nearer the real one than the gap without."], "caution": "Some of these results are doubtful; see the notes after them.", "values": {"refractive_index_at_long_wavelengths": 1.71, "electronic_permittivity": 2.94, "refractive_index_at_589_nm": 1.75, "refractive_index_at_589_nm_by_polarisation": {"along a": 1.71, "along b": 1.77, "along c": 1.77}, "birefringence_at_long_wavelengths": 0.059, "birefringence_at_589_nm": 0.064, "abbe_number": 29, "onset_of_direct_absorption_at_1_per_μm_eV": 4.95, "onset_above_band_gap_eV": 0.2, "onset_of_direct_absorption_at_10_per_μm_eV": 5.67, "direct_absorption_at_589_nm_per_μm": 0, "efficiency_of_an_ideal_solar_cell_0.5_μm_thick_by_direct_absorption_percent": 0.0}, "structure": {"cell": {"a": 7.04, "b": 4.524, "c": 5.749}, "sites": [["Na", "2a", 0, 0, 0], ["O", "2e", 0.25, 0, 0.2717], ["H", "4k", 0.25, 0.1684, 0.3776], ["I", "2f", 0.25, 0.5, 0.7484]], "relaxed_in": "r²SCAN+rVV10", "starting_structure": "a calculated one, made by putting other elements into a structure from the Materials Project or the Crystallography Open Database and relaxing it with the learned potential PET-OMat"}, "ground_state": {"method": "r²SCAN+rVV10", "program": "dft", "energy_above_hull_meV_per_atom": 2, "magnetic_order": "none"}, "notes_on_the_results": {"notes": ["Every transition is moved up by 0.53 eV, which makes the least direct gap 4.86 eV, as in HSE06. The band gap in HSE06 is 4.75 eV, and without phonons nothing is absorbed between the two.", "The transition across r²SCAN+rVV10's least direct gap, at Γ, is allowed: its Kane energy 2|p|²/m is 2.55 eV, as a mean over polarisations (7.7 along a, 0.00 along b and 0.00 along c).", "Some polarisation reaches 1 per μm at 4.88 eV, and at 5.14 eV all of them do, a spread of 0.27 eV. By axis, it is first reached at 4.88 eV along a, 5.14 eV along b and 5.04 eV along c.", "Up to 12 eV, the mean ε₂, smoothed by 0.1 eV, has a peak of 7.4 at 7.7 eV.", "Spin–orbit coupling, which is left out, narrows the least direct gap by 0.27 eV, and may move the onsets by as much.", "The onsets share the error of HSE06's gap. In our tests on crystals other than halides to which it gave 4 to 6 eV, HSE06 missed 14 measured band gaps by 0.4 eV on average, nearly always too narrow, and 28 edges of absorption by as much, either way."]}, "run_times": {"this_property": ["HSE06 single point with band energies (10 atoms, 36 k-points, bands at 5 k-points): 6 s on 16 vCPUs (AMD EPYC).", "r²SCAN+rVV10 single point with independent-particle optics (10 atoms, 90 k-points, 45-point k-mesh for the optics, 71 bands, k·p interpolation between the k-points): 39 s on 4 vCPUs (AMD EPYC).", "r²SCAN+rVV10 single point with independent-particle optics (10 atoms, 90 k-points, 1 k-point for the optics, 20 empty bands): 15 s on 4 vCPUs (Intel Xeon).", "Together these used 5.2 vCPU-minutes."]}}